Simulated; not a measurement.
{"formula": "YVSeS3", "space_group": "P-1", "property": "band gap under pressure", "method": {"name": "r²SCAN+rVV10, from cells of slightly less and more volume with the shape and atoms relaxed, at 0 K", "program": "dft", "known_error": "In our tests of r²SCAN on nine mostly stiff crystals without moments, the gap's dE/d ln V was on average 1.0 eV from the measured one and its dE/dP 7 meV per GPa, though a soft crystal's error per GPa can be many times that."}, "notes": ["Its molecules, chains or layers are only weakly bound to one another, so the modulus, and any slope per GPa, is rough.", "The remaining notes are on the crystal's structure and ground state.", "The gap in r²SCAN+rVV10 is typically 20 to 30% too narrow, by our tests."], "structure": {"cell": {"a": 6.538, "b": 6.71, "c": 6.998, "alpha": 86.5, "beta": 91.49, "gamma": 80.67}, "sites": [["Y", "2i", 0.2044, 0.2006, 0.0601], ["V", "2i", 0.2901, 0.7622, 0.8039], ["Se", "2i", 0.4466, 0.2572, 0.3941], ["S", "2i", 0.0664, 0.0321, 0.7396], ["S", "2i", 0.1043, 0.5243, 0.7812], ["S", "2i", 0.4058, 0.7822, 0.0906]], "relaxed_in": "r²SCAN+rVV10", "starting_structure": "a calculated one from the Open Quantum Materials Database"}, "values": {"gap_slope_with_pressure_meV_per_GPa": -97.4, "gap_slope_with_log_volume_eV": 1.87, "least_direct_gap_slope_with_log_volume_eV": 2.08, "hydrostatic_bulk_modulus_GPa": 19.2}, "ground_state": {"method": "r²SCAN+rVV10", "program": "dft", "energy_above_hull_meV_per_atom": 132, "band_gap_eV": 1.16, "magnetic_order": "none"}, "notes_on_the_results": {"notes": ["With 2% less and more volume (steps of 0.02 in ln V), and the shape and atoms relaxed, the pressure changes by +0.42 and −0.35 GPa, which is a bulk modulus of 19.2 GPa. Each 1% of volume changes a by 0.21%, b by 0.32% and c by 0.49%, and the angles too.", "The r²SCAN+rVV10 gap changes by −38 meV when squeezed and by +37 meV when stretched, so dE/d ln V is 1.87 eV and dE/dP is −97.4 meV per GPa.", "The least direct gap changes by −42 meV when squeezed and by +41 meV when stretched, so its dE/d ln V is 2.08 eV and its dE/dP is −108.3 meV per GPa."]}, "run_times": {"this_property": ["r²SCAN+rVV10 relaxation in a fixed cell, 11 runs (12 atoms, 144 k-points): from 8 s (1 step) to 36 s (6 steps) on 16 vCPUs, summing to 4.0 min.", "r²SCAN+rVV10 single point with band energies, 3 runs (12 atoms, 36 k-points): from 11 s to 15 s (both of those: bands at 85 k-points) on 16 vCPUs (Intel Xeon), summing to 38 s.", "Together these used 74 vCPU-minutes."]}}